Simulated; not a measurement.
{"series": "Loss of X from CrX4 as a radical, in the gas", "what_changes": "the ligand X", "about": "These values are gathered from the members' own records, and the series may have further members that aren't given here. A pair of members is compared in the methods that have both. The methods disagree on it if two put it in opposite orders, each by more than any stated margin, and it's otherwise too close to tell if one is within that margin. Signs are counted likewise. A percentage is null where the mean size is within the margin. Agreement between methods doesn't show that they're right.", "quantities": [{"quantity": "the reaction's enthalpy at 298 K, in kJ/mol", "methods_and_checks": ["Single points, in Gaussian bases, on PBE0-D3(BJ) structures, with shared vibrational and spin–orbit terms. CCSD(T) is in a triple-zeta basis, with MP2's correction to quadruple zeta. A member may never have been made. The check that follows covers only the members that are marked as within it. On 30 measured transition metals' bond enthalpies (nearly all to F, Cl or methyl, and none of them to Zr or Hf), ωB97M-V is off by a mean of 18 kJ/mol (4.8%), and passes the marks that were set beforehand."], "members": [{"member": "CrF4 (X = F)", "note": "It's within the check.", "ωB97M-V": 360.6, "PBE0-D3(BJ)": 357.8, "r²SCAN-D4": 424.8, "ωB97M(2)": 384.2, "CCSD(T)": 358.8}, {"member": "CrCl4 (X = Cl)", "note": "It's within the check. CCSD(T) is unsure for CrCl3, whose T1 diagnostic is 0.054.", "ωB97M-V": 221.8, "PBE0-D3(BJ)": 234.5, "r²SCAN-D4": 292.1, "ωB97M(2)": 274.9, "CCSD(T)": 238.4}, {"member": "CrBr4 (X = Br)", "note": "It's within the check. ωB97M-V's reaction energy is 31 kJ/mol below CCSD(T)'s 202 (both electronic), so the main value is unsure. The DFT code warned of CrBr3 in CCSD(T) (reference not lowest), so that method's value is less sure.", "ωB97M-V": 153.4, "PBE0-D3(BJ)": 178.1, "r²SCAN-D4": 233.9, "ωB97M(2)": 233.2, "CCSD(T)": 184.3}], "agreement": {"margin": 4.0, "all methods": {"on_each_member's_sign": {"agree": 3, "disagree": 0}, "on_each_pair's_order": {"agree": 3, "disagree": 0}}, "PBE0-D3(BJ) against ωB97M-V": {"on_each_member's_sign": {"agree": 3, "disagree": 0}, "on_each_pair's_order": {"agree": 3, "disagree": 0}, "mean_difference": 11.5, "mean_absolute_difference_as_percent_of_the_mean_size": 5.5, "mean_absolute_difference_in_changes_between_members_as_percent_of_their_mean_size": 13.3}, "r²SCAN-D4 against ωB97M-V": {"on_each_member's_sign": {"agree": 3, "disagree": 0}, "on_each_pair's_order": {"agree": 3, "disagree": 0}, "mean_difference": 71.7, "mean_absolute_difference_as_percent_of_the_mean_size": 29.2, "mean_absolute_difference_in_changes_between_members_as_percent_of_their_mean_size": 7.9}, "ωB97M(2) against ωB97M-V": {"on_each_member's_sign": {"agree": 3, "disagree": 0}, "on_each_pair's_order": {"agree": 3, "disagree": 0}, "mean_difference": 52.2, "mean_absolute_difference_as_percent_of_the_mean_size": 21.3, "mean_absolute_difference_in_changes_between_members_as_percent_of_their_mean_size": 27.1}, "CCSD(T) against ωB97M-V": {"on_each_member's_sign": {"agree": 3, "disagree": 0}, "on_each_pair's_order": {"agree": 3, "disagree": 0}, "mean_difference": 15.2, "mean_absolute_difference_as_percent_of_the_mean_size": 6.7, "mean_absolute_difference_in_changes_between_members_as_percent_of_their_mean_size": 15.8}}}, {"quantity": "the length of the bond that breaks, in Å", "methods_and_checks": ["Relaxed in PBE0-D3(BJ), in the DFT code. On 33 measured gas-phase bond lengths, PBE0-D3(BJ) is off by a mean of 0.009 Å (0.5%), and passes the marks that were set beforehand."], "members": [{"member": "CrF4 (X = F)", "PBE0-D3(BJ)": 1.699}, {"member": "CrCl4 (X = Cl)", "PBE0-D3(BJ)": 2.097}, {"member": "CrBr4 (X = Br)", "PBE0-D3(BJ)": 2.248}]}]}